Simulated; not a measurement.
{"series": "The ions of Hf(O)X2, in the gas", "what_changes": "the ligand X", "about": "These values are gathered from the members' own records, and the series may have further members that aren't given here. A pair of members is compared in the methods that have both. The methods disagree on it if two put it in opposite orders, each by more than any stated margin, and it's otherwise too close to tell if one is within that margin. Signs are counted likewise. A percentage is null where the mean size is within the margin. Agreement between methods doesn't show that they're right.", "quantities": [{"quantity": "the vertical ionisation energy, in eV", "methods_and_checks": ["Single points in PySCF, in a triple-zeta basis with diffuse functions (quadruple zeta for CCSD(T)), on ωB97X-D3(BJ) structures, with a shared spin–orbit shift and, unless the value is vertical, zero-point energy. A member may never have been made. The check that follows covers only the members that are marked as within it. On 24 measured vertical ionisation energies of transition metals' compounds (d⁰ and d¹⁰ halides and oxides, metallocenes and two carbonyls), ωB97M-V is off by a mean of 0.22 eV (2.3%), which passes the limit of 5% that was set beforehand, as do its trends."], "members": [{"member": "Hf(O)H2 (X = H)", "ωB97M-V": 10.51, "PBE0-D3(BJ)": 10.19, "r²SCAN-D4": 10.04, "B2GP-PLYP-D3(BJ)": 10.23, "CCSD(T)": 10.35}, {"member": "HfOF2 (X = F)", "ωB97M-V": 10.98, "PBE0-D3(BJ)": 10.9, "r²SCAN-D4": 10.86, "B2GP-PLYP-D3(BJ)": 11.22, "CCSD(T)": 11.22}, {"member": "HfOCl2 (X = Cl)", "ωB97M-V": 11.06, "PBE0-D3(BJ)": 10.79, "r²SCAN-D4": 10.61, "B2GP-PLYP-D3(BJ)": 11.31, "CCSD(T)": 11.28}, {"member": "HfOBr2 (X = Br)", "ωB97M-V": 10.86, "PBE0-D3(BJ)": 10.41, "r²SCAN-D4": 10.19, "B2GP-PLYP-D3(BJ)": 11.1, "CCSD(T)": 10.96}, {"member": "HfOI2 (X = I)", "ωB97M-V": 10.02, "PBE0-D3(BJ)": 9.6, "r²SCAN-D4": 9.4, "B2GP-PLYP-D3(BJ)": 9.86, "CCSD(T)": 9.94}, {"member": "HfO(OH)2 (X = OH, hydroxo)", "ωB97M-V": 10.17, "PBE0-D3(BJ)": 10.09, "r²SCAN-D4": 10.07, "B2GP-PLYP-D3(BJ)": 10.38, "CCSD(T)": 10.41}], "agreement": {"margin": 0.05, "all methods": {"on_each_member's_sign": {"agree": 6, "disagree": 0}, "on_each_pair's_order": {"agree": 13, "disagree": 2}}, "PBE0-D3(BJ) against ωB97M-V": {"on_each_member's_sign": {"agree": 6, "disagree": 0}, "on_each_pair's_order": {"agree": 14, "disagree": 1}, "mean_difference": -0.27, "mean_absolute_difference_as_percent_of_the_mean_size": 2.5, "mean_absolute_difference_in_changes_between_members_as_percent_of_their_mean_size": 36.6}, "r²SCAN-D4 against ωB97M-V": {"on_each_member's_sign": {"agree": 6, "disagree": 0}, "on_each_pair's_order": {"agree": 13, "disagree": 1, "too_close_to_tell": 1}, "mean_difference": -0.405, "mean_absolute_difference_as_percent_of_the_mean_size": 3.8, "mean_absolute_difference_in_changes_between_members_as_percent_of_their_mean_size": 54.8}, "B2GP-PLYP-D3(BJ) against ωB97M-V": {"on_each_member's_sign": {"agree": 6, "disagree": 0}, "on_each_pair's_order": {"agree": 14, "disagree": 1}, "mean_difference": 0.0833, "mean_absolute_difference_as_percent_of_the_mean_size": 2.2, "mean_absolute_difference_in_changes_between_members_as_percent_of_their_mean_size": 48.6}, "CCSD(T) against ωB97M-V": {"on_each_member's_sign": {"agree": 6, "disagree": 0}, "on_each_pair's_order": {"agree": 14, "disagree": 1}, "mean_difference": 0.0933, "mean_absolute_difference_as_percent_of_the_mean_size": 1.6, "mean_absolute_difference_in_changes_between_members_as_percent_of_their_mean_size": 38.6}}}, {"quantity": "the adiabatic ionisation energy, in eV", "methods_and_checks": ["Single points in PySCF, in a triple-zeta basis with diffuse functions (quadruple zeta for CCSD(T)), on ωB97X-D3(BJ) structures, with a shared spin–orbit shift and, unless the value is vertical, zero-point energy. A member may never have been made. Each ion has the lowest form that any start reached. Other isomers weren't searched for, and may lie lower. The check that follows covers only the members that are marked as within it. On 23 measured adiabatic ionisation energies of transition metals' compounds (small oxides, carbonyls, Cp compounds and three monofluorides), ωB97M-V is off by a mean of 0.22 eV (2.9%), which passes the limit of 5% that was set beforehand, as do its trends."], "members": [{"member": "Hf(O)H2 (X = H)", "note": "Hf(O)H2⁺ has 1 new O–H contact at a bonding distance (0.96 Å). So this value isn't comparable with an intact ion's.", "ωB97M-V": 7.33, "PBE0-D3(BJ)": 7.29, "r²SCAN-D4": 7.41, "B2GP-PLYP-D3(BJ)": 7.45, "CCSD(T)": 7.46}, {"member": "HfOF2 (X = F)", "ωB97M-V": 10.18, "PBE0-D3(BJ)": 10.12, "r²SCAN-D4": 10.11, "B2GP-PLYP-D3(BJ)": 10.38, "CCSD(T)": 10.37}, {"member": "HfOCl2 (X = Cl)", "ωB97M-V": 10.28, "PBE0-D3(BJ)": 10.14, "r²SCAN-D4": 10.11, "B2GP-PLYP-D3(BJ)": 10.46, "CCSD(T)": 10.46}, {"member": "HfOBr2 (X = Br)", "ωB97M-V": 10.21, "PBE0-D3(BJ)": 10.0, "r²SCAN-D4": 9.93, "B2GP-PLYP-D3(BJ)": 10.35, "CCSD(T)": 10.36}, {"member": "HfOI2 (X = I)", "ωB97M-V": 9.42, "PBE0-D3(BJ)": 9.22, "r²SCAN-D4": 9.21, "B2GP-PLYP-D3(BJ)": 9.28, "CCSD(T)": 9.43}, {"member": "HfO(OH)2 (X = OH, hydroxo)", "ωB97M-V": 9.09, "PBE0-D3(BJ)": 9.01, "r²SCAN-D4": 9.03, "B2GP-PLYP-D3(BJ)": 9.27, "CCSD(T)": 9.27}], "agreement": {"margin": 0.05, "all methods": {"on_each_member's_sign": {"agree": 6, "disagree": 0}, "on_each_pair's_order": {"agree": 12, "disagree": 0, "too_close_to_tell": 3}}, "PBE0-D3(BJ) against ωB97M-V": {"on_each_member's_sign": {"agree": 6, "disagree": 0}, "on_each_pair's_order": {"agree": 13, "disagree": 0, "too_close_to_tell": 2}, "mean_difference": -0.122, "mean_absolute_difference_as_percent_of_the_mean_size": 1.3, "mean_absolute_difference_in_changes_between_members_as_percent_of_their_mean_size": 7.0}, "r²SCAN-D4 against ωB97M-V": {"on_each_member's_sign": {"agree": 6, "disagree": 0}, "on_each_pair's_order": {"agree": 13, "disagree": 0, "too_close_to_tell": 2}, "mean_difference": -0.118, "mean_absolute_difference_as_percent_of_the_mean_size": 1.5, "mean_absolute_difference_in_changes_between_members_as_percent_of_their_mean_size": 12.5}, "B2GP-PLYP-D3(BJ) against ωB97M-V": {"on_each_member's_sign": {"agree": 6, "disagree": 0}, "on_each_pair's_order": {"agree": 13, "disagree": 0, "too_close_to_tell": 2}, "mean_difference": 0.113, "mean_absolute_difference_as_percent_of_the_mean_size": 1.7, "mean_absolute_difference_in_changes_between_members_as_percent_of_their_mean_size": 10.2}, "CCSD(T) against ωB97M-V": {"on_each_member's_sign": {"agree": 6, "disagree": 0}, "on_each_pair's_order": {"agree": 14, "disagree": 0, "too_close_to_tell": 1}, "mean_difference": 0.14, "mean_absolute_difference_as_percent_of_the_mean_size": 1.5, "mean_absolute_difference_in_changes_between_members_as_percent_of_their_mean_size": 5.7}}}, {"quantity": "the adiabatic electron affinity, in eV", "methods_and_checks": ["Single points in PySCF, in a triple-zeta basis with diffuse functions (quadruple zeta for CCSD(T)), on ωB97X-D3(BJ) structures, with a shared spin–orbit shift and, unless the value is vertical, zero-point energy. A member may never have been made. Each ion has the lowest form that any start reached. Other isomers weren't searched for, and may lie lower. The check that follows covers only the members that are marked as within it. On 36 measured adiabatic electron affinities of transition metals' compounds (mostly oxides and carbonyls, with only two halides), ωB97M-V is off by a mean of 0.20 eV (9.8%), which passes the limit of 12% that was set beforehand, as do its trends."], "members": [{"member": "Hf(O)H2 (X = H)", "note": "It's within the check.", "ωB97M-V": 1.35, "PBE0-D3(BJ)": 1.46, "r²SCAN-D4": 1.51, "B2GP-PLYP-D3(BJ)": 1.41, "CCSD(T)": 1.49}, {"member": "HfOF2 (X = F)", "ωB97M-V": 1.86, "PBE0-D3(BJ)": 1.96, "r²SCAN-D4": 1.98, "B2GP-PLYP-D3(BJ)": 1.94, "CCSD(T)": 1.97}, {"member": "HfOCl2 (X = Cl)", "ωB97M-V": 2.08, "PBE0-D3(BJ)": 2.16, "r²SCAN-D4": 2.21, "B2GP-PLYP-D3(BJ)": 2.13, "CCSD(T)": 2.17}, {"member": "HfOBr2 (X = Br)", "ωB97M-V": 2.15, "PBE0-D3(BJ)": 2.22, "r²SCAN-D4": 2.29, "B2GP-PLYP-D3(BJ)": 2.18, "CCSD(T)": 2.23}, {"member": "HfOI2 (X = I)", "ωB97M-V": 2.26, "PBE0-D3(BJ)": 2.31, "r²SCAN-D4": 2.39, "B2GP-PLYP-D3(BJ)": 2.23, "CCSD(T)": 2.29}, {"member": "HfO(OH)2 (X = OH, hydroxo)", "ωB97M-V": 1.27, "PBE0-D3(BJ)": 1.4, "r²SCAN-D4": 1.43, "B2GP-PLYP-D3(BJ)": 1.36, "CCSD(T)": 1.42}], "agreement": {"margin": 0.05, "all methods": {"on_each_member's_sign": {"agree": 6, "disagree": 0}, "on_each_pair's_order": {"agree": 12, "disagree": 0, "too_close_to_tell": 3}}, "PBE0-D3(BJ) against ωB97M-V": {"on_each_member's_sign": {"agree": 6, "disagree": 0}, "on_each_pair's_order": {"agree": 15, "disagree": 0}, "mean_difference": 0.09, "mean_absolute_difference_as_percent_of_the_mean_size": 4.9, "mean_absolute_difference_in_changes_between_members_as_percent_of_their_mean_size": 7.1}, "r²SCAN-D4 against ωB97M-V": {"on_each_member's_sign": {"agree": 6, "disagree": 0}, "on_each_pair's_order": {"agree": 15, "disagree": 0}, "mean_difference": 0.14, "mean_absolute_difference_as_percent_of_the_mean_size": 7.7, "mean_absolute_difference_in_changes_between_members_as_percent_of_their_mean_size": 4.0}, "B2GP-PLYP-D3(BJ) against ωB97M-V": {"on_each_member's_sign": {"agree": 6, "disagree": 0}, "on_each_pair's_order": {"agree": 12, "disagree": 0, "too_close_to_tell": 3}, "mean_difference": 0.0467, "mean_absolute_difference_as_percent_of_the_mean_size": 3.1, "mean_absolute_difference_in_changes_between_members_as_percent_of_their_mean_size": 10.0}, "CCSD(T) against ωB97M-V": {"on_each_member's_sign": {"agree": 6, "disagree": 0}, "on_each_pair's_order": {"agree": 15, "disagree": 0}, "mean_difference": 0.1, "mean_absolute_difference_as_percent_of_the_mean_size": 5.5, "mean_absolute_difference_in_changes_between_members_as_percent_of_their_mean_size": 10.6}}}, {"quantity": "the peak of the total cross section for ionisation by electrons, in Å²", "methods_and_checks": ["The binary-encounter-Bethe (BEB) model, on PySCF's Hartree–Fock orbitals with its threshold moved to DFT's ionisation energy, or on G₀W₀'s levels from ωB97X-D3(BJ). Both have core potentials beyond Ne. On 1 measured peak cross section of a transition metal's compound, BEB on Hartree–Fock's levels is off by 0.30 Å² (2.0%), but that is too few to judge."], "members": [{"member": "Hf(O)H2 (X = H)", "BEB on Hartree–Fock's levels": 6.89, "BEB on G₀W₀'s levels": 7.63}, {"member": "HfOF2 (X = F)", "BEB on Hartree–Fock's levels": 7.32, "BEB on G₀W₀'s levels": 8.34}, {"member": "HfOCl2 (X = Cl)", "BEB on Hartree–Fock's levels": 11.1, "BEB on G₀W₀'s levels": 12.6}, {"member": "HfOBr2 (X = Br)", "BEB on Hartree–Fock's levels": 12.6, "BEB on G₀W₀'s levels": 14.1}, {"member": "HfOI2 (X = I)", "BEB on Hartree–Fock's levels": 14.9, "BEB on G₀W₀'s levels": 16.4}, {"member": "HfO(OH)2 (X = OH, hydroxo)", "BEB on Hartree–Fock's levels": 9.41, "BEB on G₀W₀'s levels": 10.7}], "agreement": {"BEB on G₀W₀'s levels against BEB on Hartree–Fock's levels": {"on_each_member's_sign": {"agree": 6, "disagree": 0}, "on_each_pair's_order": {"agree": 15, "disagree": 0}, "mean_difference": 1.26, "mean_absolute_difference_as_percent_of_the_mean_size": 12.1, "mean_absolute_difference_in_changes_between_members_as_percent_of_their_mean_size": 9.5}}}, {"quantity": "the mean static electronic polarisability, in Å³", "methods_and_checks": ["ωB97M-V without its VV10 term, in PySCF, with all electrons in x2c-TZVPPall and diffuse functions. The polarisability is the electronic part alone, from the dipole in small static fields. The check that follows covers only the members that are marked as within it. On 16 measured polarisabilities (of hydrides, halides, three metallocenes and OsO4), ωB97M-V is off by a mean of 0.31 Å³ (3.6%), which passes the limit of 6% that was set beforehand, as do its trends."], "members": [{"member": "Hf(O)H2 (X = H)", "ωB97M-V": 6.93}, {"member": "HfOF2 (X = F)", "ωB97M-V": 5.36}, {"member": "HfOCl2 (X = Cl)", "ωB97M-V": 9.88}, {"member": "HfOBr2 (X = Br)", "ωB97M-V": 12.3}, {"member": "HfOI2 (X = I)", "ωB97M-V": 16.5}, {"member": "HfO(OH)2 (X = OH, hydroxo)", "ωB97M-V": 7.09}]}]}